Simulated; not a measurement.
{"series": "On surfaces of Al₂O₃ that end in a halide, a metal atom takes 3 Cl in exchange for the surface's halide", "what_changes": "the face or the site", "about": "These values are gathered from the members' own records, and the series may have further members that aren't given here. A pair of members is compared in the methods that have both. The methods disagree on it if two put it in opposite orders, each by more than any stated margin, and it's otherwise too close to tell if one is within that margin. Signs are counted likewise. A percentage is null where the mean size is within the margin. Agreement between methods doesn't show that they're right.", "quantities": [{"quantity": "the energy to take up the last ligand from its acid, in eV", "methods_and_checks": ["A model of a step in thermal atomic layer etching. Materials and reagents are varied systematically, so this pair needn't be a known or workable etch. Each value is the energy of its equation's right side less the left, so a large positive one is a very unfavourable step. What isn't in square brackets is a gas. Each gas is the one written molecule, though some would condense or form dimers, as those of Al and Ga do strongly. Plane-wave PAW DFT, with no zero-point terms. Learned potentials proposed the structures, r²SCAN+rVV10 converged them, and any other method is a single point on those. RPBE has no dispersion term, so can put a state that dispersion binds, as it does a large adsorbed molecule, far too high. This sort missed our check against the temperatures at which chlorosilanes and TiCl₄ begin to etch fluoride powders, which tests only an order. Over 17 cases, the energy of an atom's whole removal from one flat face in r²SCAN+rVV10 put 28 of 38 like pairs (74%) in the measured order, where the mark was 75% and chance gives 50%. Those cases rest on seven slabs, and no other ligand or sort of surface was tested. With two or more ligands on the atom, one search alone can miss a far lower form. "], "members": [{"member": "amorphous Al₂O₃ with 7.2 F per nm²", "note": "[Al with 2 Cl] + HCl → [Al with 3 Cl] + HF. With 3 Cl, the Al atom has moved 2.5 Å from its site. By DFT, the surface with 3 Cl on its Al atom and 3 F fewer is metastable by about 0.5 eV. The whole face can rebuild to a lower form. Its own record lists a doubt.", "r²SCAN+rVV10": 0.79, "HSE06-D3(BJ)": 0.7, "rev-vdW-DF2": 0.73, "RPBE": 0.81, "ωB97M-V": 0.67}, {"member": "fluorinated α-Al₂O₃(0001), with 10.2 F per nm²", "note": "[Al with 2 Cl] + HCl → [Al with 3 Cl] + HF. It starts from a rebuilt surface, 0.97 eV below the prepared one in r²SCAN+rVV10, in which the Al atom has moved 5.5 Å and has 3 F and 3 O as neighbours. With 3 Cl, 1 of the surface's own F has gone to a new site, and that state's energy includes this, on which the methods can differ much. By a learned potential, the surface with 3 Cl on its Al atom and 3 F fewer is metastable by about 0.3 eV. Its own record lists a doubt.", "r²SCAN+rVV10": 0.68, "HSE06-D3(BJ)": 0.48, "rev-vdW-DF2": 0.59, "RPBE": 0.55, "ωB97M-V": 0.64}, {"member": "fluorinated α-Al₂O₃(0001), with 15.3 F per nm²", "note": "[Al with 2 Cl] + HCl → [Al with 3 Cl] + HF. By a learned potential, the surface with 3 Cl on its Al atom and 3 F fewer is metastable by about 0.2 eV. Its own record lists a doubt.", "r²SCAN+rVV10": 1.44, "HSE06-D3(BJ)": 1.2, "rev-vdW-DF2": 1.35, "ωB97M-V": 1.33}]}, {"quantity": "the energy for the atom to leave with its ligands, in eV", "methods_and_checks": ["A model of a step in thermal atomic layer etching. Materials and reagents are varied systematically, so this pair needn't be a known or workable etch. Each value is the energy of its equation's right side less the left, so a large positive one is a very unfavourable step. What isn't in square brackets is a gas. Each gas is the one written molecule, though some would condense or form dimers, as those of Al and Ga do strongly. Plane-wave PAW DFT, with no zero-point terms. Learned potentials proposed the structures, r²SCAN+rVV10 converged them, and any other method is a single point on those. RPBE has no dispersion term, so can put a state that dispersion binds, as it does a large adsorbed molecule, far too high. This sort missed our check against the temperatures at which chlorosilanes and TiCl₄ begin to etch fluoride powders, which tests only an order. Over 17 cases, the energy of an atom's whole removal from one flat face in r²SCAN+rVV10 put 28 of 38 like pairs (74%) in the measured order, where the mark was 75% and chance gives 50%. Those cases rest on seven slabs, and no other ligand or sort of surface was tested. With two or more ligands on the atom, one search alone can miss a far lower form. "], "members": [{"member": "amorphous Al₂O₃ with 7.2 F per nm²", "note": "[Al with 3 Cl] → [vacancy] + AlCl₃. With 3 Cl, the Al atom has moved 2.5 Å from its site. By DFT, the surface with 3 Cl on its Al atom and 3 F fewer is metastable by about 0.5 eV. The whole face can rebuild to a lower form. Its own record lists a doubt.", "r²SCAN+rVV10": 2.56, "HSE06-D3(BJ)": 2.64, "rev-vdW-DF2": 2.18, "RPBE": 1.03, "ωB97M-V": 2.58}, {"member": "fluorinated α-Al₂O₃(0001), with 10.2 F per nm²", "note": "[Al with 3 Cl] → [vacancy] + AlCl₃. It starts from a rebuilt surface, 0.97 eV below the prepared one in r²SCAN+rVV10, in which the Al atom has moved 5.5 Å and has 3 F and 3 O as neighbours. With 3 Cl, 1 of the surface's own F has gone to a new site, and that state's energy includes this, on which the methods can differ much. By a learned potential, the surface with 3 Cl on its Al atom and 3 F fewer is metastable by about 0.3 eV. Its own record lists a doubt.", "r²SCAN+rVV10": 3.82, "HSE06-D3(BJ)": 4.0, "rev-vdW-DF2": 3.45, "RPBE": 2.26, "ωB97M-V": 3.77}, {"member": "fluorinated α-Al₂O₃(0001), with 15.3 F per nm²", "note": "[Al with 3 Cl] → [vacancy] + AlCl₃. By a learned potential, the surface with 3 Cl on its Al atom and 3 F fewer is metastable by about 0.2 eV. Its own record lists a doubt.", "r²SCAN+rVV10": 1.6, "HSE06-D3(BJ)": 1.8, "rev-vdW-DF2": 1.0, "RPBE": -1.31, "ωB97M-V": 1.68}], "agreement": {"margin": 0.03, "all methods but RPBE": {"on_each_member's_sign": {"agree": 3, "disagree": 0}, "on_each_pair's_order": {"agree": 3, "disagree": 0}}, "all methods": {"on_each_member's_sign": {"agree": 2, "disagree": 1}, "on_each_pair's_order": {"agree": 3, "disagree": 0}}, "HSE06-D3(BJ) against r²SCAN+rVV10": {"on_each_member's_sign": {"agree": 3, "disagree": 0}, "on_each_pair's_order": {"agree": 3, "disagree": 0}, "mean_difference": 0.153, "mean_absolute_difference_as_percent_of_the_mean_size": 5.8, "mean_absolute_difference_in_changes_between_members_as_percent_of_their_mean_size": 5.4}, "rev-vdW-DF2 against r²SCAN+rVV10": {"on_each_member's_sign": {"agree": 3, "disagree": 0}, "on_each_pair's_order": {"agree": 3, "disagree": 0}, "mean_difference": -0.45, "mean_absolute_difference_as_percent_of_the_mean_size": 16.9, "mean_absolute_difference_in_changes_between_members_as_percent_of_their_mean_size": 10.4}, "ωB97M-V against r²SCAN+rVV10": {"on_each_member's_sign": {"agree": 3, "disagree": 0}, "on_each_pair's_order": {"agree": 3, "disagree": 0}, "mean_difference": 0.0167, "mean_absolute_difference_as_percent_of_the_mean_size": 1.9, "mean_absolute_difference_in_changes_between_members_as_percent_of_their_mean_size": 5.9}, "RPBE against r²SCAN+rVV10": {"on_each_member's_sign": {"agree": 2, "disagree": 1}, "on_each_pair's_order": {"agree": 3, "disagree": 0}, "mean_difference": -2.0, "mean_absolute_difference_as_percent_of_the_mean_size": 75.2, "mean_absolute_difference_in_changes_between_members_as_percent_of_their_mean_size": 62.2}}}, {"quantity": "the energy of the whole removal from this site, in eV", "methods_and_checks": ["A model of a step in thermal atomic layer etching. Materials and reagents are varied systematically, so this pair needn't be a known or workable etch. Each value is the energy of its equation's right side less the left, so a large positive one is a very unfavourable step. What isn't in square brackets is a gas. Each gas is the one written molecule, though some would condense or form dimers, as those of Al and Ga do strongly. Plane-wave PAW DFT, with no zero-point terms. Learned potentials proposed the structures, r²SCAN+rVV10 converged them, and any other method is a single point on those. RPBE has no dispersion term, so can put a state that dispersion binds, as it does a large adsorbed molecule, far too high. This sort missed our check against the temperatures at which chlorosilanes and TiCl₄ begin to etch fluoride powders, which tests only an order. Over 17 cases, the energy of an atom's whole removal from one flat face in r²SCAN+rVV10 put 28 of 38 like pairs (74%) in the measured order, where the mark was 75% and chance gives 50%. Those cases rest on seven slabs, and no other ligand or sort of surface was tested. With two or more ligands on the atom, one search alone can miss a far lower form. "], "members": [{"member": "amorphous Al₂O₃ with 7.2 F per nm²", "note": "[surface] + 3 HCl → [vacancy] + AlCl₃ + 3 HF. The whole face can rebuild to a lower form. Its own record lists a doubt.", "r²SCAN+rVV10": 3.99, "HSE06-D3(BJ)": 3.68, "rev-vdW-DF2": 3.48, "RPBE": 2.37, "ωB97M-V": 3.81}, {"member": "fluorinated α-Al₂O₃(0001), with 10.2 F per nm²", "note": "[surface] + 3 HCl → [vacancy] + AlCl₃ + 3 HF. It starts from a rebuilt surface, 0.97 eV below the prepared one in r²SCAN+rVV10, in which the Al atom has moved 5.5 Å and has 3 F and 3 O as neighbours. Its own record lists a doubt.", "r²SCAN+rVV10": 5.13, "HSE06-D3(BJ)": 4.75, "rev-vdW-DF2": 4.61, "RPBE": 3.48, "ωB97M-V": 4.96}, {"member": "fluorinated α-Al₂O₃(0001), with 15.3 F per nm²", "note": "[surface] + 3 HCl → [vacancy] + AlCl₃ + 3 HF. Its own record lists a doubt.", "r²SCAN+rVV10": 5.53, "HSE06-D3(BJ)": 5.07, "rev-vdW-DF2": 4.73, "RPBE": 3.07, "ωB97M-V": 5.33}], "agreement": {"margin": 0.03, "all methods but RPBE": {"on_each_member's_sign": {"agree": 3, "disagree": 0}, "on_each_pair's_order": {"agree": 3, "disagree": 0}}, "all methods": {"on_each_member's_sign": {"agree": 3, "disagree": 0}, "on_each_pair's_order": {"agree": 2, "disagree": 1}}, "HSE06-D3(BJ) against r²SCAN+rVV10": {"on_each_member's_sign": {"agree": 3, "disagree": 0}, "on_each_pair's_order": {"agree": 3, "disagree": 0}, "mean_difference": -0.383, "mean_absolute_difference_as_percent_of_the_mean_size": 7.8, "mean_absolute_difference_in_changes_between_members_as_percent_of_their_mean_size": 9.7}, "rev-vdW-DF2 against r²SCAN+rVV10": {"on_each_member's_sign": {"agree": 3, "disagree": 0}, "on_each_pair's_order": {"agree": 3, "disagree": 0}, "mean_difference": -0.61, "mean_absolute_difference_as_percent_of_the_mean_size": 12.5, "mean_absolute_difference_in_changes_between_members_as_percent_of_their_mean_size": 18.8}, "ωB97M-V against r²SCAN+rVV10": {"on_each_member's_sign": {"agree": 3, "disagree": 0}, "on_each_pair's_order": {"agree": 3, "disagree": 0}, "mean_difference": -0.183, "mean_absolute_difference_as_percent_of_the_mean_size": 3.8, "mean_absolute_difference_in_changes_between_members_as_percent_of_their_mean_size": 1.9}, "RPBE against r²SCAN+rVV10": {"on_each_member's_sign": {"agree": 3, "disagree": 0}, "on_each_pair's_order": {"agree": 2, "disagree": 1}, "mean_difference": -1.91, "mean_absolute_difference_as_percent_of_the_mean_size": 39.1, "mean_absolute_difference_in_changes_between_members_as_percent_of_their_mean_size": 54.5}}}, {"quantity": "the energy to take up the last ligand from another reagent, in eV", "methods_and_checks": ["A model of a step in thermal atomic layer etching. Materials and reagents are varied systematically, so this pair needn't be a known or workable etch. Each value is the energy of its equation's right side less the left, so a large positive one is a very unfavourable step. What isn't in square brackets is a gas. Each gas is the one written molecule, though some would condense or form dimers, as those of Al and Ga do strongly. Plane-wave PAW DFT, with no zero-point terms. Learned potentials proposed the structures, r²SCAN+rVV10 converged them, and any other method is a single point on those. RPBE has no dispersion term, so can put a state that dispersion binds, as it does a large adsorbed molecule, far too high. This sort missed our check against the temperatures at which chlorosilanes and TiCl₄ begin to etch fluoride powders, which tests only an order. Over 17 cases, the energy of an atom's whole removal from one flat face in r²SCAN+rVV10 put 28 of 38 like pairs (74%) in the measured order, where the mark was 75% and chance gives 50%. Those cases rest on seven slabs, and no other ligand or sort of surface was tested. With two or more ligands on the atom, one search alone can miss a far lower form. "], "members": [{"member": "amorphous Al₂O₃ with 7.2 F per nm²", "note": "[Al with 2 Cl] + SiCl₄ → [Al with 3 Cl] + SiFCl₃. With 3 Cl, the Al atom has moved 2.5 Å from its site. By DFT, the surface with 3 Cl on its Al atom and 3 F fewer is metastable by about 0.5 eV. The whole face can rebuild to a lower form. Its own record lists a doubt.", "r²SCAN+rVV10": 0.25, "HSE06-D3(BJ)": 0.26, "rev-vdW-DF2": 0.25, "RPBE": 0.35, "ωB97M-V": 0.15}, {"member": "fluorinated α-Al₂O₃(0001), with 10.2 F per nm²", "note": "[Al with 2 Cl] + SiCl₄ → [Al with 3 Cl] + SiFCl₃. It starts from a rebuilt surface, 0.97 eV below the prepared one in r²SCAN+rVV10, in which the Al atom has moved 5.5 Å and has 3 F and 3 O as neighbours. With 3 Cl, 1 of the surface's own F has gone to a new site, and that state's energy includes this, on which the methods can differ much. By a learned potential, the surface with 3 Cl on its Al atom and 3 F fewer is metastable by about 0.3 eV. Its own record lists a doubt.", "r²SCAN+rVV10": 0.14, "HSE06-D3(BJ)": 0.04, "rev-vdW-DF2": 0.11, "RPBE": 0.09, "ωB97M-V": 0.12}, {"member": "fluorinated α-Al₂O₃(0001), with 15.3 F per nm²", "note": "[Al with 2 Cl] + SiCl₄ → [Al with 3 Cl] + SiFCl₃. By a learned potential, the surface with 3 Cl on its Al atom and 3 F fewer is metastable by about 0.2 eV. Its own record lists a doubt.", "r²SCAN+rVV10": 0.89, "HSE06-D3(BJ)": 0.76, "rev-vdW-DF2": 0.87, "ωB97M-V": 0.81}]}, {"quantity": "the energy of the whole removal from this site by that reagent, in eV", "methods_and_checks": ["A model of a step in thermal atomic layer etching. Materials and reagents are varied systematically, so this pair needn't be a known or workable etch. Each value is the energy of its equation's right side less the left, so a large positive one is a very unfavourable step. What isn't in square brackets is a gas. Each gas is the one written molecule, though some would condense or form dimers, as those of Al and Ga do strongly. Plane-wave PAW DFT, with no zero-point terms. Learned potentials proposed the structures, r²SCAN+rVV10 converged them, and any other method is a single point on those. RPBE has no dispersion term, so can put a state that dispersion binds, as it does a large adsorbed molecule, far too high. This sort missed our check against the temperatures at which chlorosilanes and TiCl₄ begin to etch fluoride powders, which tests only an order. Over 17 cases, the energy of an atom's whole removal from one flat face in r²SCAN+rVV10 put 28 of 38 like pairs (74%) in the measured order, where the mark was 75% and chance gives 50%. Those cases rest on seven slabs, and no other ligand or sort of surface was tested. With two or more ligands on the atom, one search alone can miss a far lower form. "], "members": [{"member": "amorphous Al₂O₃ with 7.2 F per nm²", "note": "[surface] + 3 SiCl₄ → [vacancy] + AlCl₃ + 3 SiFCl₃. The whole face can rebuild to a lower form. Its own record lists a doubt.", "r²SCAN+rVV10": 2.36, "HSE06-D3(BJ)": 2.38, "rev-vdW-DF2": 2.04, "RPBE": 0.99, "ωB97M-V": 2.25}, {"member": "fluorinated α-Al₂O₃(0001), with 10.2 F per nm²", "note": "[surface] + 3 SiCl₄ → [vacancy] + AlCl₃ + 3 SiFCl₃. It starts from a rebuilt surface, 0.97 eV below the prepared one in r²SCAN+rVV10, in which the Al atom has moved 5.5 Å and has 3 F and 3 O as neighbours. Its own record lists a doubt.", "r²SCAN+rVV10": 3.5, "HSE06-D3(BJ)": 3.45, "rev-vdW-DF2": 3.17, "RPBE": 2.09, "ωB97M-V": 3.39}, {"member": "fluorinated α-Al₂O₃(0001), with 15.3 F per nm²", "note": "[surface] + 3 SiCl₄ → [vacancy] + AlCl₃ + 3 SiFCl₃. Its own record lists a doubt.", "r²SCAN+rVV10": 3.9, "HSE06-D3(BJ)": 3.77, "rev-vdW-DF2": 3.29, "RPBE": 1.68, "ωB97M-V": 3.76}], "agreement": {"margin": 0.03, "all methods but RPBE": {"on_each_member's_sign": {"agree": 3, "disagree": 0}, "on_each_pair's_order": {"agree": 3, "disagree": 0}}, "all methods": {"on_each_member's_sign": {"agree": 3, "disagree": 0}, "on_each_pair's_order": {"agree": 2, "disagree": 1}}, "HSE06-D3(BJ) against r²SCAN+rVV10": {"on_each_member's_sign": {"agree": 3, "disagree": 0}, "on_each_pair's_order": {"agree": 3, "disagree": 0}, "mean_difference": -0.0533, "mean_absolute_difference_as_percent_of_the_mean_size": 2.0, "mean_absolute_difference_in_changes_between_members_as_percent_of_their_mean_size": 9.7}, "rev-vdW-DF2 against r²SCAN+rVV10": {"on_each_member's_sign": {"agree": 3, "disagree": 0}, "on_each_pair's_order": {"agree": 3, "disagree": 0}, "mean_difference": -0.42, "mean_absolute_difference_as_percent_of_the_mean_size": 12.9, "mean_absolute_difference_in_changes_between_members_as_percent_of_their_mean_size": 18.8}, "ωB97M-V against r²SCAN+rVV10": {"on_each_member's_sign": {"agree": 3, "disagree": 0}, "on_each_pair's_order": {"agree": 3, "disagree": 0}, "mean_difference": -0.12, "mean_absolute_difference_as_percent_of_the_mean_size": 3.7, "mean_absolute_difference_in_changes_between_members_as_percent_of_their_mean_size": 1.9}, "RPBE against r²SCAN+rVV10": {"on_each_member's_sign": {"agree": 3, "disagree": 0}, "on_each_pair's_order": {"agree": 2, "disagree": 1}, "mean_difference": -1.67, "mean_absolute_difference_as_percent_of_the_mean_size": 51.2, "mean_absolute_difference_in_changes_between_members_as_percent_of_their_mean_size": 55.2}}}]}